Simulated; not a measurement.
{"formula": "Ag3PSe4", "space_group": "Pmn2_1", "property": "point defect", "of": {"defect": "Se vacancy", "site": ["Se", "2a", 0, 0.0645, 0.5694]}, "method": {"name": "HSE06 supercell at one k-point, with the atoms held where r²SCAN left them after a search in PBEsol, and corrected for its size", "program": "VASP 6.6.1, with our DFT code for the band gap and the permittivities, and pydefect 0.10.1 for the correction", "known_error": "Seven anion vacancies' levels were 0.5 eV from measured ones on average."}, "notes": ["VASP then ran HSE06 on one of the defect's structures and on the perfect cell, with the atoms held. Those are the states that were stable in r²SCAN or might become so, and the hybrid hasn't tested any other charge. The valence-band top is the perfect cell's highest level, moved by r²SCAN's step from its k-point to the true top, and the gap of 1.4 eV is HSE06's by our DFT code.", "Only the nearest neighbours are listed, so longer bonds may be left out.", "The remaining notes are on the crystal's structure and ground state.", "r²SCAN puts Cu's and Ag's filled d levels too high, so such a compound's gap is typically 0.6 to 1.1 eV too narrow, and can close."], "caution": "Some of these results are doubtful; see the notes after them.", "structure": {"cell": {"a": 7.959, "b": 7.343, "c": 6.674}, "sites": [["Ag", "2a", 0, 0.1622, 0], ["Ag", "4b", 0.2045, 0.2793, 0.3778], ["P", "2a", 0, 0.7984, 0.4077], ["Se", "2a", 0, 0.0645, 0.5694], ["Se", "2a", 0, 0.8105, 0.0744], ["Se", "4b", 0.2252, 0.6372, 0.5032]], "relaxed_in": "r²SCAN", "starting_structure": "a calculated one from the Materials Project"}, "values": {"host_band_gap_eV": 1.41, "stable_charges": [0], "further_charges_may_be_stable": true, "transition_levels": []}, "ground_state": {"method": "r²SCAN", "program": "our DFT code", "energy_above_hull_meV_per_atom": 2, "magnetic_order": "none"}, "notes_on_the_results": {"notes": ["Charges from +2 to 0 were calculated, in a supercell of 48 atoms whose images lie 9.9 Å apart. There, at one mean-value k-point, away from Γ, VASP relaxed seven defect structures with PBEsol, and then, with r²SCAN, the best at each charge that the defect held. A relaxation stops, often at its first step in the second functional, once it is predicted to gain under 4 meV more in the first or 8 meV in the second, and that gain is counted. One that runs out of steps may have up to 50 meV left. The size correction (after Kumagai and Oba) uses a static permittivity of 10.7 to 11.8 by axis. Of three sites it is on the one that is lowest at a charge of +2, by 0.03 and 0.19 eV in PBEsol. Its other charges were started only there, and on another site its levels may differ.", "The defect is neutral at every Fermi level, with no level found in the gap. No positive state was found to be stable in the gap. No negative state was found to be stable in the gap.", "Counting from the valence-band top, the study from r²SCAN's energies, in the same gap, has no level in the gap.", "At a charge of 0, one Ag atom nearby moves 1.4 Å away from the site, and then has 3 Se at 2.54 to 2.58 Å, while one other Ag atom moves 1.2 Å away from the site.", "No run was made at a negative charge, since the search stops where PBEsol shows no level of the defect's own for more electrons, so such a state isn't ruled out.", "The remaining notes are on the crystal's structure and ground state.", "The crystal's relaxation moved far from the starting structure."]}, "run_times": {"this_property": ["Our DFT code, r²SCAN single point (16 atoms, 36 k-points): 24 s on 4 vCPUs (AMD EPYC).", "Our DFT code, HSE06 single point with band energies (16 atoms, 54 k-points, bands at 1 k-point): 6.0 min on 16 vCPUs (Intel Xeon).", "Our DFT code, r²SCAN single point with band energies (16 atoms, 54 k-points, bands at 4 k-points): 28 s on 4 vCPUs (AMD EPYC).", "Our DFT code, r²SCAN DFPT Γ-point phonons, permittivity and Born charges with their ground state (16 atoms, 72 k-points, 252-point k-mesh for the density and further k-points of its own for the field's response): 6.7 min on 16 vCPUs (Intel Xeon).", "pydefect, finite-size charge corrections, 5 runs: 2 s each on 4 vCPUs, summing to 10 s.", "Its runs, timed or not, include those on the perfect crystal, and the semilocal search for the defect's structures."]}}